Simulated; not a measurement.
{"formula": "Na2UGeSe4", "space_group": "P2/m", "property": "orbital make-up of the electronic states", "method": {"name": "r²SCAN+rVV10, with Löwdin's projections of the states", "program": "our DFT code", "known_error": "In our tests on 61 crystals, our DFT code and VASP agreed within 0.05 eV on a centre and 1 point on a share nine times in ten, but another choice of orbitals often changes a share by 10 to 60% of itself, and typically moves a centre by 0.1 eV, or by 0.3 for an early metal's d and 0.7 for a metal's p."}, "notes": ["Our DFT code projects the states on free atoms' orbitals, made orthogonal by Löwdin's method, and our own script averages over energy, so counts and shares are approximate.", "A shell's centre is the mean energy of the middle 80% of its filled states, over all its element's atoms, and its marks are the means around their 10% and 90% points. Its count includes its share of the bonds, so a formally empty shell has one too.", "Energies are from the valence-band top, and states are counted down to −12 eV, or −17 for U 6d, Ge 4s, Ge 4p and Se 4p. A shell may have gaps between its marks, so its centre is a mean and needn't be a level. Weight in a distant band can pull a mark far out, and the centre too.", "In reality the 5f states of U are much changed by spin–orbit coupling and by correlation, which are left out, so their figures are only a rough guide.", "The shares of the highest filled and the lowest empty state are means over any states that are degenerate with them. Those within 0.3 eV can differ, since a flatter band nearby can outweigh that state.", "The rest of the states lies in shells that aren't named, such as most elements' outer s, or in no orbital, as between the atoms. Most metals' empty p shells aren't projected on, so their neighbours' counts and shares take in part of that weight.", "The d shell of U is wide enough to take in part of the neighbours' states, so its weight in the filled states can be too high.", "These states are calculated without spin–orbit coupling, which would split Se 4p.", "The remaining notes are on the crystal's structure and ground state.", "A partly filled 5f shell has several states in r²SCAN, and a calculation can end in one that is up to 0.1 eV per atom above the lowest, with another gap and another ranking of the magnetic orders.", "The ground state's moments on uranium are the spins alone, without the orbital moments that spin–orbit coupling brings. The real moments on uranium, and their order, may be quite different, or they may vanish.", "r²SCAN puts the filled 5f levels of uranium too high and the empty ones too low, so the real gap may be much wider than r²SCAN's.", "r²SCAN+rVV10 can choose the wrong magnetic order, or give one to a crystal that really has none."], "structure": {"cell": {"a": 7.139, "b": 4.147, "c": 7.132, "beta": 109}, "sites": [["Na", "1a", 0, 0, 0], ["Na", "1e", 0.5, 0.5, 0], ["U", "1f", 0, 0.5, 0.5], ["Ge", "1g", 0.5, 0, 0.5], ["Se", "2m", 0.2456, 0, 0.7314], ["Se", "2n", 0.2535, 0.5, 0.2745]], "relaxed_in": "r²SCAN+rVV10", "starting_structure": "a calculated one from the Alexandria database"}, "values": {"filled_shells": {"U 6d": {"electrons_per_atom": 2.4, "centre_eV": null, "lower_mark_eV": null, "upper_mark_eV": -1.6}, "U 5f": {"electrons_per_atom": 2.9, "centre_eV": -0.9, "lower_mark_eV": -2.4, "upper_mark_eV": -0.3}, "Ge 4s": {"electrons_per_atom": 1.9, "centre_eV": -6.71, "lower_mark_eV": -10.0, "upper_mark_eV": -0.9}, "Ge 4p": {"electrons_per_atom": 1.8, "centre_eV": null, "lower_mark_eV": null, "upper_mark_eV": -2.4}, "Se 4p": {"electrons_per_atom": 4.6, "centre_eV": -2.72, "lower_mark_eV": -4.3, "upper_mark_eV": -1.5}}, "shares_within_0.3_eV_of_the_valence_band_top_percent": {"U 5f": 81, "Se 4p": 13, "U 6d": 4, "the rest": 1}, "shares_within_0.3_eV_of_the_conduction_band_bottom_percent": {"U 5f": 82, "Se 4p": 13, "Ge 4p": 1, "U 6d": 1, "the rest": 3}, "shares_of_the_highest_filled_state_percent": {"U 5f": 80, "Se 4p": 19, "the rest": 1}, "shares_of_the_lowest_empty_state_percent": {"U 5f": 83, "Se 4p": 11, "Ge 4p": 1, "the rest": 5}}, "ground_state": {"method": "r²SCAN+rVV10", "program": "our DFT code", "energy_above_hull_meV_per_atom": 38, "magnetic_order": "antiferromagnetic"}, "notes_on_the_results": {"notes": ["Part of U 6d lies far down, among the s bands, which pull its lower mark down to −13.0 eV, and can pull its centre too, which comes out at −4.48 eV, so neither is given as a value.", "Part of Ge 4p lies far down, among the s bands, which pull its lower mark down to −11.7 eV, and can pull its centre too, which comes out at −4.38 eV, so neither is given as a value."]}, "run_times": {"this_property": ["Our DFT code, r²SCAN+rVV10 single point with density of states (16 atoms, 84 k-points, 448-point k-mesh for the density of states, spin-polarised): 4.1 min on 16 vCPUs (Intel Xeon)."]}}